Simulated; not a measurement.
{"formula": "Na3LaNp2Se6", "space_group": "C2/m", "property": "Bader charges", "method": {"name": "r²SCAN+rVV10, with Bader's analysis of the density", "program": "our DFT code", "known_error": "In our tests on over 100 crystals, our DFT code's and VASP's mean charges of an element differed by 0.01 e in the median, and by about 0.3 e at most, in perchlorates, where our DFT code's match a calculation with all the electrons."}, "notes": ["A Bader charge is not an oxidation state: in a salt it's usually smaller, and in an alloy it also counts how the atoms share the space.", "Our own script averages the atoms' charges, and gives any maximum of the density on a bond between two like atoms of a non-metal or metalloid to those atoms.", "The values leave out spin–orbit coupling.", "The remaining notes are on the crystal's structure and ground state.", "A partly filled 5f shell has several states in r²SCAN, and a calculation can end in one that is up to 0.1 eV per atom above the lowest, with another gap and another ranking of the magnetic orders.", "The ground state's moments on neptunium are the spins alone, without the orbital moments that spin–orbit coupling brings. The real moments on neptunium, and their order, may be quite different, or they may vanish.", "r²SCAN puts the filled 5f levels of neptunium too high and the empty ones too low, so the real gap may be much wider than r²SCAN's.", "With spin–orbit coupling a gap in r²SCAN+rVV10 is usually too narrow, so it needn't be nearer the real one than the gap without.", "r²SCAN+rVV10 can choose the wrong magnetic order, or give one to a crystal that really has none."], "caution": "The crystal's structure or ground state is in some doubt; see the notes after the results.", "values": {"mean_charges_e": {"Na": 0.86, "La": 1.82, "Np": 1.79, "Se": -1.33}, "mean_basin_volumes_Å3": {"Na": 9.7, "La": 21.8, "Np": 22.2, "Se": 38.3}}, "structure": {"cell": {"a": 7.411, "b": 12.836, "c": 7.264, "beta": 109.89}, "sites": [["Na", "2a", 0, 0, 0], ["Na", "4g", 0, 0.334, 0], ["La", "2d", 0, 0.5, 0.5], ["Np", "4h", 0, 0.1667, 0.5], ["Se", "4i", 0.2413, 0, 0.7401], ["Se", "8j", 0.2492, 0.3306, 0.7392]], "relaxed_in": "r²SCAN+rVV10", "starting_structure": "a calculated one from the Alexandria database"}, "ground_state": {"method": "r²SCAN+rVV10", "program": "our DFT code", "energy_above_hull_meV_per_atom": 0, "magnetic_order": "ferromagnetic", "kind_of_order_is_decided_in_this_method": false}, "notes_on_the_results": {"notes": ["The remaining notes are on the crystal's structure and ground state.", "The magnetic order is undecided, since the lowest states are too close to rank with confidence.", "The gap depends on the order: in r²SCAN+rVV10 and on the same k-points, another state, with opposed spins and no net moment, has a gap that is 0.33 eV wider."]}, "run_times": {"this_property": ["Our DFT code, r²SCAN+rVV10 single point with Bader charges (12 atoms, 144 k-points, spin-polarised): 50 s on 16 vCPUs (Intel Xeon)."]}}